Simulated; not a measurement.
{"film": "phosphosilicate glass with one P to eight Si", "guest": "Re", "method": "Plane-wave PAW DFT in our DFT code, at Γ, in fixed periodic cells with one added atom of the guest. Many starts were proposed by a learned potential, and r²SCAN found every structure here, with a cutoff of 330 eV, coarse grids and a held total spin. Energies are single points at those structures, with a free spin and the program's search for lower electronic states, in r²SCAN, r²SCAN+rVV10 and PBEsol at 570 eV, and in HSE06 and DD-PBE0 at 510 eV. (The cutoffs are smooth, and the program's warnings quote their upper ends, 10% higher.) Another method may prefer another site, spin or path than r²SCAN's. DD-PBE0 is PBE0 with 1/ε∞ of exact exchange, here 0.46. A full shell with a wide gap was tested for a magnetic state only in r²SCAN. There is no spin–orbit coupling, and no thermal or zero-point term. A cell's highest filled and lowest empty Kohn–Sham levels are given where they lie at the guest, shifted for its images, which can put them outside the gap.", "cells": "The film is modelled by 5 periodic cells, with no surface, which were chosen from 12 for a low energy and a wide gap. Each was built from chosen groups, with no dangling bond, by Wooten, Winer and Weaire's bond switching on our own rough springs, at a chosen 2.2 g/cm³, so its chemistry is assumed, and a deposited film has more defects. The learned potential PET-MAD-S 1.6 then relaxed each, with or without a brief anneal, and kept whichever of 50 or more local disturbances lowered it, and r²SCAN+rVV10 relaxed it to zero stress. This record uses 3 of them.", "check_against_measurements": "We found no measured energy of solution or charge level to check these against. Ten ions' bonds in silica, two silicate glasses and As₂Se₃ were a mean of 3.7% from those in X-ray absorption, and mostly too long, which missed our mark of 3%. The measured ions have compensating charges nearby, which these lack, and six are in a glass of another composition.", "known_errors": "Cells scatter by a median 0.14 eV, and in 10 trials another seed's first search moved the stablest energy by a mean of 0.15 eV (each about 6% of a typical one), and at worst by 0.65 eV. In cells four times as large, 9 energies at charge +1 moved by a mean of 0.02 eV (about 1%), 16 at +2 by 0.10 eV (2%), and 10 at higher charges by 0.25 eV (5%), and at worst by 0.53 eV. About a tenth of charged sites have a potential that is centred away from the guest, and can be further off. VASP's r²SCAN, at the same structures, differed from 21 energies of solution by a mean of 0.04 eV (1.5%). A search twice as hard found a site over 0.1 eV lower for 16 of 81 charges, and ended that much higher for 3. Real films have rarer and deeper sites, and other defects, than a few small cells do, and their density may differ.", "film_alone": {"atoms_in_a_cell": {"Si": 32, "P": 4, "O": 74}, "density_g_per_cm3": 2.31, "r²SCAN_permittivity_at_Γ_as_a_median_of_three_cells": {"static": 4.0, "optical": 2.19}, "gap_at_Γ_eV": {"r²SCAN": 6.0, "r²SCAN+rVV10": 5.88, "PBEsol": 5.3, "HSE06": 7.1, "DD-PBE0": 10.04}}, "definitions": "An energy of solution is that of moving one atom from its own crystal (hcp Re, relaxed in each semilocal method on a dense mesh), or from the vacuum, to the lowest site found in a cell. Any electrons go to or from the middle of that method's gap. A real contact sets another Fermi level, and each eV higher adds the charge × 1 eV, so a negative energy needn't mean that the metal dissolves. A charge is the whole cell's, and needn't be the guest's oxidation state. Its images are corrected by Kumagai and Oba's scheme. Charges from 0 to +3 were tried. A learned potential relaxed over 100 starts in a cell, in its voids and its bonds, and at each charge r²SCAN relaxed the lowest few and some others. The guest replaces no atom, so a slow reaction with the film could end lower. A charge has values only if r²SCAN leaves no loose electron, hole or spin in the film in at least half of the cells, though the film's own bonds may take up or give a pair of electrons. A level under 0 or over the gap lies in a band. Two of the film's atoms count as bonded up to 0.33 Å over their covalent radii's sum, unless both are Si, Ge, B or P and they share two or more N, O or C neighbours. A bond is listed as broken or made only if their distance also changes by over 0.5 Å, and a metal's contacts with metals, Si or Ge aren't listed.", "stablest_charge_at_mid-gap": {"r²SCAN": "0", "r²SCAN+rVV10": "0", "PBEsol": "0", "HSE06": "+1", "DD-PBE0": "+1"}, "its_mean_energy_of_solution_eV": {"from_its_crystal": {"r²SCAN": 4.53, "r²SCAN+rVV10": 4.55, "PBEsol": 5.0}, "from_the_free_atom": {"r²SCAN": -2.97, "r²SCAN+rVV10": -3.41, "PBEsol": -3.79, "HSE06": -2.12, "DD-PBE0": -1.8}}, "references'_moments_μB": {"the_free_atom": 5.0}, "mean_charge_levels_over_the_valence_edge_eV": {"r²SCAN": {"+3/+2": 0.48, "+2/+1": 1.39, "+1/0": 2.52}, "r²SCAN+rVV10": {"+3/+2": 0.51, "+2/+1": 1.39, "+1/0": 2.49}, "PBEsol": {"+3/+2": 0.28, "+2/+1": 0.67, "+1/0": 2.49}, "HSE06": {"+3/+2": 1.42, "+2/+1": 2.31, "+1/0": 3.73}, "DD-PBE0": {"+3/+2": 3.42, "+2/+1": 4.44, "+1/0": 5.74}}, "methods_agree_on": {"the_stablest_charge": false, "the_sign_from_its_crystal": true, "the_sign_from_the_free_atom": true}, "by_charge": {"0": {"mean_from_its_crystal_eV": {"r²SCAN": 4.53, "r²SCAN+rVV10": 4.55, "PBEsol": 5.0}, "mean_from_the_free_atom_eV": {"r²SCAN": -2.97, "r²SCAN+rVV10": -3.41, "PBEsol": -3.79, "HSE06": -1.94, "DD-PBE0": -1.08}, "r²SCAN_lowest_sites": {"cell 1": {"from_its_crystal_eV": 4.36, "film's_bonds_changed": {"broken": {"P–O": 3}, "made": {"P–O": 1}}, "neighbours_Å": "O 1.93, O 1.94, O 2.04, O 2.07, P 2.33", "guest's_Bader_charge_e": 1.73, "cell's_moment_μB": 3.0, "guest's_Hirshfeld_moment_μB": 2.43, "highest_filled_level": {"over_the_film's_valence_edge_eV": 2.64, "share_on_the_guest": 0.57}, "lowest_empty_level": {"over_the_film's_valence_edge_eV": 4.15, "share_on_the_guest": 0.66}, "atoms_within_3.6_Å_of_the_guest_xyz": "O 0.03 -1.92 -0.05; O 1.40 0.18 1.33; O -1.61 -0.18 -1.23; O -0.34 2.04 -0.03; P -1.24 1.57 1.18; P -2.89 0.52 -0.87; O -2.80 1.37 0.43; Si -1.14 -2.95 0.31; P 2.20 0.36 2.61; O 3.17 1.46 -0.37; O -2.65 -2.37 0.32"}, "cell 2": {"from_its_crystal_eV": 4.9, "film's_bonds_changed": {"broken": {"P–O": 3}}, "neighbours_Å": "O 1.87, O 1.88, O 1.89, P 2.10", "guest's_Bader_charge_e": 1.68, "cell's_moment_μB": 1.0, "guest's_Hirshfeld_moment_μB": 0.62, "highest_filled_level": {"over_the_film's_valence_edge_eV": 2.0, "share_on_the_guest": 0.46}, "lowest_empty_level": {"over_the_film's_valence_edge_eV": 3.42, "share_on_the_guest": 0.51}, "atoms_within_3.6_Å_of_the_guest_xyz": "O 0.29 -1.48 -1.11; O -1.79 -0.24 0.54; O 1.66 -0.15 0.89; P -0.15 1.99 -0.66; Si -2.40 -1.59 1.20; Si 1.20 -1.66 -2.45; Si 2.35 0.51 2.19; O -1.17 -2.54 1.72; O -0.02 3.02 -1.71"}, "cell 3": {"from_its_crystal_eV": 4.33, "film's_bonds_changed": {"broken": {"P–O": 3}}, "neighbours_Å": "O 1.71, O 1.90, O 1.90, P 2.17", "guest's_Bader_charge_e": 1.81, "cell's_moment_μB": 1.0, "guest's_Hirshfeld_moment_μB": 0.61, "highest_filled_level": {"over_the_film's_valence_edge_eV": 2.77, "share_on_the_guest": 0.47}, "lowest_empty_level": {"over_the_film's_valence_edge_eV": 4.23, "share_on_the_guest": 0.43}, "atoms_within_3.6_Å_of_the_guest_xyz": "O -0.86 1.16 0.91; O 1.48 0.65 -0.99; O -1.03 -1.39 -0.79; P 0.85 -1.14 1.64; O 1.24 -2.55 0.90; Si -0.74 -2.42 -2.01; Si 2.41 1.96 -1.12; O -1.08 3.06 -1.12; O 0.28 -1.65 -3.01; O -2.47 1.11 -2.16"}}}, "+1": {"mean_from_its_crystal_eV": {"r²SCAN": 5.01, "r²SCAN+rVV10": 5.0, "PBEsol": 5.16}, "mean_from_the_free_atom_eV": {"r²SCAN": -2.49, "r²SCAN+rVV10": -2.96, "PBEsol": -3.62, "HSE06": -2.12, "DD-PBE0": -1.8}, "r²SCAN_lowest_sites": {"cell 1": {"from_its_crystal_eV": 4.77, "charge_correction_in_that_eV": 0.39, "film's_bonds_changed": {"broken": {"P–O": 2}, "made": {"P–O": 1}}, "neighbours_Å": "O 1.66, O 2.06, O 2.11, P 2.27", "guest's_Bader_charge_e": 1.37, "cell's_moment_μB": 0, "highest_filled_level": {"over_the_film's_valence_edge_eV": 1.78, "share_on_the_guest": 0.77}, "lowest_empty_level": {"over_the_film's_valence_edge_eV": 3.45, "share_on_the_guest": 0.44}, "atoms_within_3.6_Å_of_the_guest_xyz": "O -0.60 -0.29 -1.52; O 1.86 0.89 0.06; O 0.58 0.00 2.03; P -1.78 -1.04 0.96; Si 1.60 2.49 0.65; O 0.33 2.69 1.62; P -0.12 -0.74 3.13; O -1.48 -1.29 2.55; O -2.08 -2.46 0.39; Si 3.28 -0.01 -0.20; O 1.45 -2.80 -1.31; O -3.24 -0.42 1.17; O 3.14 -1.53 0.23"}, "cell 2": {"from_its_crystal_eV": 5.19, "charge_correction_in_that_eV": 0.41, "film's_bonds_changed": {"broken": {"Si–O": 3}, "made": {"Si–O": 1}}, "neighbours_Å": "O 1.67, O 1.84, Si 2.37, Si 2.45", "guest's_Bader_charge_e": 0.64, "cell's_moment_μB": 0, "highest_filled_level": {"over_the_film's_valence_edge_eV": 0.64, "share_on_the_guest": 0.72}, "lowest_empty_level": {"over_the_film's_valence_edge_eV": 3.21, "share_on_the_guest": 0.53}, "atoms_within_3.6_Å_of_the_guest_xyz": "O -1.37 0.91 0.32; O 1.44 -0.95 0.64; Si 1.23 1.71 -1.09; Si -0.55 -0.85 -2.23; O -2.12 -0.51 -2.39; O 2.12 2.59 -0.06; O 2.21 1.15 -2.25; O 0.17 2.77 -1.92; O -0.30 -2.47 -2.38; Si 2.50 -1.78 1.60; O 0.28 -0.15 -3.46"}, "cell 3": {"from_its_crystal_eV": 5.07, "charge_correction_in_that_eV": 0.4, "film's_bonds_changed": {"broken": {"Si–O": 2}, "made": {"Si–O": 1}}, "neighbours_Å": "O 1.92, O 2.06, O 2.10, O 2.23, Si 2.36", "guest's_Bader_charge_e": 1.12, "cell's_moment_μB": 2.0, "guest's_Hirshfeld_moment_μB": 1.58, "highest_filled_level": {"over_the_film's_valence_edge_eV": 1.94, "share_on_the_guest": 0.68}, "lowest_empty_level": {"over_the_film's_valence_edge_eV": 3.51, "share_on_the_guest": 0.63}, "atoms_within_3.6_Å_of_the_guest_xyz": "O -1.46 0.80 -0.95; O -1.19 -0.79 1.49; O 1.58 -0.79 1.12; O 1.15 -0.09 -1.91; Si 1.00 2.10 0.39; P 2.71 0.22 1.13; Si -2.28 2.09 -0.46; O 2.30 1.67 1.42; Si 2.78 -0.40 -1.75; Si 0.24 -0.40 -3.30; O -0.81 -1.56 -2.85; P -1.27 -1.90 2.49; O 3.36 0.25 -0.31; O 1.69 2.81 -0.92; O -2.52 2.16 1.15; O 0.31 3.31 1.20"}}}, "+2": {"mean_from_its_crystal_eV": {"r²SCAN": 6.62, "r²SCAN+rVV10": 6.55, "PBEsol": 7.14}, "mean_from_the_free_atom_eV": {"r²SCAN": -0.88, "r²SCAN+rVV10": -1.41, "PBEsol": -1.64, "HSE06": -0.88, "DD-PBE0": -1.22}, "r²SCAN_lowest_sites": {"cell 1": {"from_its_crystal_eV": 6.4, "charge_correction_in_that_eV": 1.6, "film's_bonds_changed": {"broken": {"P–O": 2}, "made": {"P–O": 1}}, "neighbours_Å": "O 1.66, O 2.05, O 2.07, P 2.34, O 2.63", "guest's_Bader_charge_e": 1.82, "cell's_moment_μB": 1.0, "guest's_Hirshfeld_moment_μB": 0.89, "highest_filled_level": {"over_the_film's_valence_edge_eV": -1.18, "share_on_the_guest": 0.74}, "lowest_empty_level": {"over_the_film's_valence_edge_eV": 0.94, "share_on_the_guest": 0.75}, "atoms_within_3.6_Å_of_the_guest_xyz": "O -0.58 -0.41 -1.50; O 0.69 -0.24 1.92; O 1.92 0.76 -0.12; P -1.81 -1.09 0.98; O 0.28 2.32 1.19; Si 1.74 2.36 0.45; P -0.02 -0.92 3.08; O -1.45 -1.35 2.54; O -2.01 -2.49 0.38; Si 3.37 -0.14 -0.37; O -3.24 -0.45 1.15; O 1.49 -2.80 -1.44; O 3.18 -1.63 0.13"}, "cell 2": {"from_its_crystal_eV": 6.95, "charge_correction_in_that_eV": 1.53, "film's_bonds_changed": {"broken": {"Si–O": 1}, "made": {"Si–O": 1}}, "neighbours_Å": "O 2.00, O 2.10, O 2.73", "guest's_Bader_charge_e": 1.46, "cell's_moment_μB": 5.0, "guest's_Hirshfeld_moment_μB": 4.4, "highest_filled_level": {"over_the_film's_valence_edge_eV": -1.07, "share_on_the_guest": 0.66}, "lowest_empty_level": {"over_the_film's_valence_edge_eV": 2.05, "share_on_the_guest": 0.82}, "atoms_within_3.6_Å_of_the_guest_xyz": "O -0.79 0.52 1.77; O 0.83 -0.60 -1.83; O 0.30 -2.59 0.79; O -1.62 -1.12 -2.01; O 2.85 -0.08 -0.40; Si -0.39 -0.86 -3.02; P -0.35 0.13 3.16; Si 2.49 -0.88 -1.78; O -3.07 -0.97 0.06; O 0.49 -1.15 3.08; O -1.67 2.74 -1.37; Si -3.13 -0.69 -1.52"}, "cell 3": {"from_its_crystal_eV": 6.5, "charge_correction_in_that_eV": 1.6, "film's_bonds_changed": {"broken": {"Si–O": 2}, "made": {"Si–O": 1}}, "neighbours_Å": "O 1.89, O 2.00, O 2.06, O 2.14, Si 2.51", "guest's_Bader_charge_e": 1.55, "cell's_moment_μB": 3.0, "guest's_Hirshfeld_moment_μB": 2.34, "highest_filled_level": {"over_the_film's_valence_edge_eV": -0.4, "share_on_the_guest": 0.56}, "lowest_empty_level": {"over_the_film's_valence_edge_eV": 1.16, "share_on_the_guest": 0.69}, "atoms_within_3.6_Å_of_the_guest_xyz": "O -1.43 0.90 -0.86; O -1.16 -0.71 1.46; O 1.59 -0.71 1.10; O 1.11 -0.06 -1.83; Si 1.04 2.24 0.44; P 2.75 0.27 1.16; Si -2.31 2.19 -0.42; O 2.30 1.73 1.44; O -0.85 -1.47 -2.80; Si 2.79 -0.35 -1.72; Si 0.20 -0.33 -3.29; P -1.25 -1.83 2.49; O 3.36 0.33 -0.29; O 1.68 2.87 -0.90; O 0.25 3.32 1.26; O -2.51 2.25 1.19"}}}, "+3": {"mean_from_its_crystal_eV": {"r²SCAN": 9.14, "r²SCAN+rVV10": 8.98, "PBEsol": 9.52}, "mean_from_the_free_atom_eV": {"r²SCAN": 1.64, "r²SCAN+rVV10": 1.02, "PBEsol": 0.73, "HSE06": 1.25, "DD-PBE0": 0.39}, "r²SCAN_lowest_sites": {"cell 1": {"from_its_crystal_eV": 9.0, "charge_correction_in_that_eV": 3.34, "film's_bonds_changed": {"broken": {"Si–O": 1}, "made": {"Si–O": 1}}, "neighbours_Å": "O 1.91, O 2.04, O 2.21, O 2.29", "guest's_Bader_charge_e": 1.93, "cell's_moment_μB": 4.0, "guest's_Hirshfeld_moment_μB": 3.33, "highest_filled_level": {"over_the_film's_valence_edge_eV": -1.72, "share_on_the_guest": 0.59}, "lowest_empty_level": {"over_the_film's_valence_edge_eV": 0.73, "share_on_the_guest": 0.78}, "atoms_within_3.6_Å_of_the_guest_xyz": "O -1.71 0.32 0.79; O 0.35 1.81 -0.89; O -0.60 -2.06 0.52; O 2.19 -0.66 -0.11; O -1.28 -1.72 -1.88; O 2.01 1.16 1.65; Si -1.37 -2.88 -0.77; Si 3.09 0.07 1.14; Si -2.90 1.45 0.73; Si -0.80 -2.52 2.12; O 0.38 -1.83 2.92; P 0.38 2.92 -1.94"}, "cell 2": {"from_its_crystal_eV": 8.57, "charge_correction_in_that_eV": 2.88, "film's_bonds_changed": {"broken": {"Si–O": 2}, "made": {"Si–O": 2}}, "neighbours_Å": "O 1.94, O 1.98, O 2.07, O 2.28", "guest's_Bader_charge_e": 1.89, "cell's_moment_μB": 4.0, "guest's_Hirshfeld_moment_μB": 3.26, "highest_filled_level": {"over_the_film's_valence_edge_eV": -0.26, "share_on_the_guest": 0.58}, "lowest_empty_level": {"over_the_film's_valence_edge_eV": 1.67, "share_on_the_guest": 0.75}, "atoms_within_3.6_Å_of_the_guest_xyz": "O -1.47 1.25 0.14; O -0.35 -0.40 -1.90; O 0.79 0.76 1.75; O 1.33 -1.79 0.49; O -2.37 -1.59 -0.30; P 0.38 2.17 2.16; O 3.11 -0.16 -0.36; O -0.88 -2.49 1.70; Si -2.31 1.85 1.39; Si 0.71 -2.66 1.81; O 0.58 3.17 0.99; Si 0.04 -0.03 -3.41; Si 3.01 -1.55 0.43; O -1.12 2.20 2.52"}, "cell 3": {"from_its_crystal_eV": 9.86, "charge_correction_in_that_eV": 3.43, "film's_bonds_changed": {"made": {"Si–O": 1}}, "neighbours_Å": "O 2.05, O 2.07, O 2.11, O 2.13, O 2.17, O 2.19", "guest's_Bader_charge_e": 1.87, "cell's_moment_μB": 2.0, "guest's_Hirshfeld_moment_μB": 1.62, "highest_filled_level": {"over_the_film's_valence_edge_eV": -0.51, "share_on_the_guest": 0.71}, "lowest_empty_level": {"over_the_film's_valence_edge_eV": 0.57, "share_on_the_guest": 0.72}, "atoms_within_3.6_Å_of_the_guest_xyz": "O 1.31 0.52 -1.49; O 1.21 0.88 1.43; O -0.84 -0.24 1.92; O -0.90 -1.25 -1.47; O 0.82 -1.97 0.37; O -1.17 1.75 -0.58; Si -0.11 -2.65 -0.89; Si 0.55 0.29 2.92; P 1.77 1.97 -1.70; Si -0.98 2.22 -2.20; O -1.07 0.87 -3.04; Si -2.40 0.22 2.34; Si -1.09 -0.75 -3.10; Si 2.32 2.12 1.24; O 2.19 2.58 -0.34; Si -2.05 2.67 0.55; Si 2.45 -2.28 0.78; O -2.45 1.72 1.76"}}}}, "doubts": ["Some of these results are doubtful; see the notes after them."], "notes_on_the_results": {"doubts": ["No lower charge than the stablest was tried.", "At charge 0, the cells' sites rank quite differently in DD-PBE0 than in r²SCAN, so the mean there is probably too high, and its levels unsure.", "At charge +1, the cells' sites rank quite differently in DD-PBE0 than in r²SCAN, so the mean there is probably too high, and its levels unsure.", "At charge +2, the cells' sites rank quite differently in PBEsol and DD-PBE0 than in r²SCAN, so the mean there is probably too high, and its levels unsure.", "At charge +3, the cells' sites rank quite differently in PBEsol than in r²SCAN, so the mean there is probably too high, and its levels unsure."]}, "run_times": ["the guest's starting places, by geometry alone, 3 runs: 8 to 18 s each on 4 vCPUs (AMD EPYC 9755).", "relaxations with a learned potential, and not DFT, 24 runs (111 atoms): 3 to 20 s each on one shared H100.", "relaxations at each charge, in r²SCAN at the searches' cutoff, in our DFT code, 3 runs (111 atoms): 234 to 281 s each on one H100.", "single points in r²SCAN, then r²SCAN+rVV10, then PBEsol, with the search for lower states, in our DFT code, 15 runs (110 to 111 atoms): 50 to 803 s each on 8 vCPUs (AMD EPYC, AMD EPYC 9755).", "single points in HSE06, then DD-PBE0, with the search for lower states, in our DFT code, 3 runs (110 atoms): 14 to 17 s each on one H200.", "relaxations at each charge, in r²SCAN at the searches' cutoff, in our DFT code, 2 runs (111 atoms): 617 to 983 s each on 4 vCPUs (AMD EPYC 9755).", "single points in HSE06, then DD-PBE0, with the search for lower states, in our DFT code, 12 runs (111 atoms): 27 to 83 s each on one H100.", "relaxations of the film with the guest taken out, in r²SCAN at the searches' cutoff, in our DFT code, 3 runs (110 atoms): 515 to 588 s each on 4 vCPUs (AMD EPYC 9755).", "single points in r²SCAN, with the search for lower states, in our DFT code, 3 runs (110 atoms): 64 to 225 s each on 8 vCPUs (AMD EPYC 9755).", "the free atom in r²SCAN, in our DFT code (1 atoms): 25 s on 8 vCPUs (AMD EPYC).", "the free atom in r²SCAN+rVV10, in our DFT code (1 atoms): 38 s on 8 vCPUs (AMD EPYC).", "the free atom in PBEsol, in our DFT code (1 atoms): 18 s on 8 vCPUs (AMD EPYC).", "the free atom in HSE06, in our DFT code (1 atoms): 29 s on 8 vCPUs (AMD EPYC).", "the free atom in DD-PBE0, in our DFT code (1 atoms): 42 s on 8 vCPUs (AMD EPYC 9755).", "the guest's own crystal, relaxed in r²SCAN, in our DFT code (2 atoms): 18 s on 8 vCPUs (AMD EPYC).", "the guest's own crystal, relaxed in r²SCAN+rVV10, in our DFT code (2 atoms): 19 s on 8 vCPUs (AMD EPYC).", "the guest's own crystal, relaxed in PBEsol, in our DFT code (2 atoms): 13 s on 8 vCPUs (AMD EPYC)."]}